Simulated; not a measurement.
{"material": "amorphous Ti₅₈Nb₁₉Al₁₄La₉ oxide", "nominal_atomic_percent": {"Al": 4.7, "La": 3.02, "Nb": 6.38, "O": 66.44, "Ti": 19.46}, "how_its_cells_were_made": "The learned potential PET-MAD-S 1.6 cooled 6 melts of about 99 atoms (starting temperature 2800 to 3400 K) at 61 to 75 K/ps, with its pressure corrected to DFT's, to 45% of their starting temperature, and then to 300 K in a few ps. VASP, in r²SCAN+rVV10 without spin, then relaxed each glass's atoms and volume at 0 K. Springs kept the hot anions from pairing. So fast a quench leaves more disorder than a real glass has, and the composition may really crystallise or unmix.", "cell": "Number 1 of 6. One cell's values scatter about the glass's.", "atoms_in_the_cell": {"Al": 5, "La": 3, "Nb": 6, "O": 65, "Ti": 19}, "structure": {"method": "A learned potential's quench, last relaxed in r²SCAN+rVV10 by our DFT code.", "cubic_cell_side_angstrom": 10.342, "positions_angstrom": {"Al": [[2.02, 2.52, 7.44], [4.05, 0.81, 8.76], [7.65, 5.02, 9.32], [5.26, 4.61, 3.55], [7.09, 2.41, 3.78]], "La": [[0.96, 8.74, 6.86], [9.69, 0.06, 2.08], [4.76, 4.3, 7.36]], "Nb": [[7.22, 6.66, 1.66], [2.5, 9.14, 0.26], [4.37, 1.82, 2.34], [4.33, 8.04, 8.06], [9.51, 7.94, 10.03], [6.44, 9.85, 10.21]], "O": [[8.54, 2.43, 2.71], [9.54, 8.58, 3.82], [4.32, 6.37, 8.62], [9.46, 10.11, 5.76], [7.65, 4.59, 0.92], [6.36, 8.1, 3.98], [4.0, 3.31, 3.61], [7.63, 10.2, 3.33], [8.73, 1.23, 7.84], [10.15, 1.91, 0.55], [3.37, 7.82, 6.36], [0.85, 6.62, 2.81], [8.06, 2.12, 5.34], [6.91, 10.1, 6.2], [0.54, 9.23, 10.13], [1.01, 6.75, 5.24], [9.04, 8.25, 8.2], [4.3, 2.71, 0.55], [4.34, 5.7, 4.76], [8.33, 7.59, 5.77], [2.44, 8.44, 8.69], [2.6, 7.43, 0.83], [4.52, 9.54, 4.62], [3.31, 7.68, 3.6], [2.6, 0.83, 9.95], [9.27, 5.26, 5.17], [5.38, 2.06, 6.31], [5.76, 7.41, 6.57], [5.71, 5.87, 2.33], [2.85, 2.34, 5.83], [1.7, 4.42, 4.65], [0.49, 1.87, 4.34], [6.0, 3.2, 2.35], [3.13, 1.06, 3.85], [5.9, 0.97, 8.78], [7.74, 6.68, 10.03], [9.87, 3.41, 6.65], [0.33, 6.41, 10.13], [0.98, 1.08, 7.1], [7.15, 3.31, 7.41], [3.53, 2.52, 8.42], [6.04, 0.97, 1.11], [7.59, 5.66, 7.6], [6.26, 8.54, 1.35], [5.99, 4.28, 9.45], [8.24, 9.87, 10.2], [8.89, 8.07, 1.44], [9.32, 4.22, 9.29], [4.16, 10.11, 2.08], [4.34, 9.47, 9.71], [1.65, 9.56, 4.86], [2.92, 5.26, 2.39], [2.2, 4.6, 10.17], [6.65, 4.06, 4.64], [0.29, 6.1, 7.62], [7.88, 2.39, 10.19], [3.84, 0.03, 7.16], [6.3, 8.55, 8.65], [0.24, 4.41, 1.67], [1.62, 9.69, 2.0], [1.96, 4.35, 7.32], [2.3, 2.33, 1.95], [8.35, 6.12, 2.98], [5.67, 1.23, 3.8], [0.99, 2.83, 8.96]], "Ti": [[2.4, 2.62, 0.14], [9.95, 1.49, 5.97], [2.09, 2.68, 4.06], [2.7, 9.49, 3.52], [6.29, 3.07, 0.46], [8.04, 9.23, 4.95], [2.43, 6.09, 3.92], [9.16, 3.42, 1.34], [0.79, 4.87, 8.89], [8.07, 3.96, 6.0], [6.92, 1.32, 7.16], [9.74, 6.84, 4.02], [5.85, 9.63, 3.04], [4.18, 0.91, 5.57], [1.59, 5.76, 1.27], [4.72, 7.6, 5.05], [9.47, 2.28, 9.14], [7.5, 7.47, 7.41], [0.57, 5.07, 6.1]]}}, "density": {"method": "The volume that VASP's r²SCAN+rVV10 gave after the learned potential's quench.", "known_error": "It was 4% from the measured density (root mean square) in 45 oxide glasses and dense films.", "g_per_cm3": 4.59}, "thermal_conductivity": {"method": "Calculated by the harmonic theory of Allen and Feldman, in r²SCAN+rVV10 without spin, by our plane-wave PAW DFT code. That relaxed the cell's atoms again at its volume, to 0.003 eV/Å, and found its force constants by perturbation theory, at 500 eV and Γ. They were interpolated to 4×4×4 wavevectors, with the long-ranged forces of the Born charges. A mode's diffusivity sums its couplings to the others by the heat flux, and we gave that sum's delta function a Gaussian's standard deviation of 1.3 meV, which is four spacings of the lower half of the modes. The modes have Bose–Einstein statistics, and the structure is frozen at every temperature. Anharmonicity, the long free paths of sound waves, any electrons' heat and a film's interfaces are left out.", "known_error": "It usually reads low, and it failed its check on films. For about 55 bulk oxide glasses at room temperature, it gave a median 0.8 of the measured value, and 0.65 to 1.1 for eight in ten. About a quarter of those were measured as diffusivities, which we multiplied by our own heat capacities. For 19 oxide and nitride films the median was 0.8 too, but that range was 0.5 to 1.6, and it predicted the changes between one laboratory's films no better than assuming none. In–Zn and In–Ga–Zn oxides read 0.45 to 0.75, and no oxide of Hf or Zr could be checked. Other temperatures are nearly unchecked, and the cold values can be much lower still, as Si₃N₄'s was at 100 K.", "at_300_k_w_per_m_k": 1.08, "along_x_y_and_z_at_300_k_w_per_m_k": [1.03, 1.01, 1.19], "by_temperature_w_per_m_k": {"100 K": 0.457, "150 K": 0.685, "200 K": 0.858, "250 K": 0.984, "300 K": 1.08, "400 K": 1.19, "500 K": 1.26, "600 K": 1.3}}, "dielectric_response": {"method": "Perturbation theory in r²SCAN+rVV10 by our DFT code, on a shifted 2×2×2 mesh, with the ions' part from the harmonic modes at Γ. One soft mode can dominate that part in a cell.", "known_error": "These weren't themselves checked against measurements. In 356 oxide cells both constants were a median 2% above those of a method in VASP, whose static constant erred by about 25% against measured oxides. That one was 1.6 to 1.8 times too high for five of nine films with much La or Zr, and only 0.4 to 0.6 of the four highest measured constants, those of Nb₂O₅, SrTa₂O₆, LaLuO₃ and a bismuth borate.", "electronic_dielectric_constant": 5.19, "static_dielectric_constant": 26.5, "mean_born_charges_e": {"Al": 3.27, "La": 4.75, "Nb": 5.94, "O": -2.5, "Ti": 5.08}}, "run_times": ["r²SCAN+rVV10 relaxation, perturbation theory with a field and Allen–Feldman sums in our DFT code (98 atoms): 387 s on 16 vCPUs (AMD EPYC)."]}